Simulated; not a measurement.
{"formula": "Li6OsO6", "space_group": "R-3", "property": "Mössbauer parameters", "of": {"nucleus": "189Os"}, "method": {"name": "r²SCAN", "program": "dft", "known_error": "These runs use the DFT code's usual PAW data, as the ground state did."}, "notes": ["The parameters are for atoms at rest. Velocities are for the γ ray of 36.2 keV. The coupling is eQVzz, for the ground level's tabulated quadrupole moment Q of +860 mb (Stone, IAEA, INDC(NDS)-0833, 2021).", "The hyperfine field rests on the calculated magnetic order, leaves out its orbital and dipolar parts, which can be as large, and isn't given as a value. It has hardly been tested at this nucleus, and may be several times off.", "The isomer shift is against a source of ¹⁸⁹Ir, from the density at the nucleus by a straight line that is fitted to the measured shifts of 5 sites. So few sites, none of them in an alloy, make the known error itself unsure, and three of them are complex ions, which we calculated in salts of our own choice. We haven't compared this nucleus's calculated couplings with measured ones.", "Spin–orbit coupling is left out, which can move the gradients at and beside Os. In our tests it moved some heavy elements' by next to nothing, and Bi's in Bi₂Se₃ by over half.", "The gradients are those of the magnetic state, whose order, uneven filling of the orbitals or slight distortion can give a site a gradient or an asymmetry that the structure's symmetry forbids.", "The gradient at Os depends on how its open d shell is filled, which spin–orbit coupling, left out here, can change. In our tests on four salts of Fe with nearly degenerate d orbitals, the splittings were mostly 1.6 to 3 times too large.", "The remaining notes are on the crystal's structure and ground state.", "The magnetic orders were compared without spin–orbit coupling, which is strong on Os, and can change which is lowest.", "r²SCAN can choose the wrong magnetic order, or give one to a crystal that really has none."], "caution": "The crystal's structure or ground state is in some doubt; see the notes after the results.", "structure": {"cell": {"a": 7.77, "c": 6.907}, "sites": [["Li", "18f", 0.0352, 0.2644, 0.6751], ["Os", "3a", 0, 0, 0], ["O", "18f", 0.0563, 0.2245, 0.1624]], "relaxed_in": "r²SCAN", "starting_structure": "a calculated one, made by putting other elements into a structure from the Materials Project or the Crystallography Open Database and relaxing it with the learned potential PET-OMat"}, "values": {"sites": {"Os": {"isomer_shift_mm_per_s": -1.03, "quadrupole_coupling_mm_per_s": -13.43, "Vzz_1e21_V_per_m2": -18.9, "asymmetry": 0.12, "Vzz_axis": "towards a neighbouring O", "contact_hyperfine_field_T": null}}}, "ground_state": {"method": "r²SCAN", "program": "dft", "energy_above_hull_meV_per_atom": 0, "magnetic_order": "antiferromagnetic"}, "notes_on_the_results": {"notes": ["At Os the calculation gives a contact hyperfine field of size 72.3 T.", "By Löwdin's projections in the DFT code, Os's d orbitals hold 5.63 electrons, and dxy + dx²−y² − (dxz + dyz)/2 − dz² is −0.36, with z along the axis of Vzz. These counts move charge from anions to cations, so they compare only between sites with like neighbours, and to about 0.03 electron. A positive imbalance makes Vzz more positive, but uneven p orbitals, which aren't counted, often outweigh it.", "The remaining notes are on the crystal's structure and ground state.", "In its magnetic order, a distortion strains the crystal by up to 1.3% and shifts atoms by up to 0.05 Å, which is averaged out in the structure that is given.", "Without a U, the gap in r²SCAN of a compound with moments on an open d shell can be several times too narrow."]}, "run_times": {"this_property": ["r²SCAN single point with electric field gradients (26 atoms, 512 k-points, spin-polarised): 1.8 min on 16 vCPUs (Intel Xeon).", "r²SCAN single point (26 atoms, 512 k-points, spin-polarised): 4.8 min on 16 vCPUs (Intel Xeon).", "Together these used 1.8 vCPU-hours."]}}